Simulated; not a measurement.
{"fragment": "HCOOH", "formula": "CH2O2", "covered_by": "Cl*, 10 in the cell, or 8.9 a nm²", "face": "Mo(110)", "about": "Part of a network of reactions for the thermal atomic layer deposition of Mo on itself. The slab was cut from the crystal at rev-vdW-DF2's lattice (a = 3.149 Å), and is 6.7 Å thick, with its lowest 50% of atoms held. In rev-vdW-DF2's tests of this slab with Cl, CO and an adatom, a finer k-mesh than the energies' moved an energy of adsorption by up to 0.03 eV (1.5%), a wider cell (where the site was the same) by 0.02 eV (0.8%), and more held layers by 0.02 eV (0.9%), where the percentages are of those energies' mean size. ", "method": "Plane-wave PAW DFT in our DFT code. rev-vdW-DF2 made the structures and vibrations, from starts that learned potentials proposed, and r²SCAN+rVV10, optB88-vdW and RPBE are single points on those structures. optB88-vdW is close kin to rev-vdW-DF2, so their agreement shows little. RPBE has no dispersion, so it binds large fragments too weakly, to the slab and to each other. A star marks what is adsorbed. Energies are electronic, with no zero-point energy unless they say so. PET-MAD ran with D3 dispersion. The slab is Mo64, with its lowest 32 atoms held, in a cell of 1.12 nm² by 25 Å, with a dipole correction. Its k-mesh is 2×2 shifted for structures and 3×3 for energies, which are extrapolated from a Gaussian smearing of 0.2 eV. Each energy had a search for lower electronic states. rev-vdW-DF2's also tested for a magnet, and the other methods have spin only where it found one. In a bond or a structure the slab's atoms are marked (s) and the layer's (l), and z is from the slab's highest atom under the layer alone. Atoms count as bonded within 1.22 times the sum of their covalent radii plus 0.1 Å, and hollows of different stacking aren't told apart. Wavenumbers are with the slab held still, so by the reduced mass the stretch of a bond to one of its atoms is too low, by up to about half where that atom is much the lighter. The layer is held still too, so the stretch of a heavy atom's bond to one of its light atoms can be several times too low. The layer's copies are spectators, and whatever the equation names is added to them. Every structure has that same count, which stay whole on the slab but are arranged anew, and its energy is taken against the layer alone, as its own search arranged it, which needn't be the lowest way. What is added can squeeze the spectators into the rest of a small cell, which can cost more than on a wide face at this coverage. Only a metal atom that is added, bare or in a complex, may bond to spectators, and not if one of its ligands is their like. Any other bond to one counts as another species, and so as another step. Whether such a layer would form, or last at a process's temperature, isn't tested here.", "the_layer_alone_in_rev-vdW-DF2": {"copies_by_their_bonds": {"Cl to 3 Mo": 10}}, "known_errors": ["Against 9 binding energies of H, O and small molecules on Ru, Rh and Ir, derived from measurements, the mean absolute error was 0.33 eV (29% of the mean size) in rev-vdW-DF2, 0.49 (43%) in r²SCAN+rVV10, 0.33 (29%) in optB88-vdW and 0.29 (25%) in RPBE. In rev-vdW-DF2, all of them were too strong. RPBE's error is mostly that of NH₃ and two alkanes, which it binds too weakly or not at all. In rev-vdW-DF2, 7 differences between them of over 0.2 eV (0.61 on average) were 25% off, and 100% had the right sign. So rev-vdW-DF2 missed our pass mark (0.2 eV and 25%, with differences under 50% off and 85% right in sign). Trends between faces are barely tested. No measured case had a halogen, a precursor or a large ligand, or was on Mo or a compound.", "That check is of clean faces. Among spectators only two values were checked, water's binding among O on Ru and CO's barrier to burning among O on Rh (with 0.44 of a layer, against the measured 0.5), and the mean absolute error was 0.18 eV (20% of the mean size) in rev-vdW-DF2, 0.33 (37%) in r²SCAN+rVV10, 0.18 (21%) in optB88-vdW and 0.27 (30%) in RPBE. These are too few for a pass.", "A lower arrangement may exist. A fragment that is no step's reactant has seldom had such a start.", "Of 161 random states and tops on covered faces, a search twice as long from another seed found one lower by over 0.1 eV for 29 (18%), by 1.12 eV at most, and only a higher one for 25. It found one for 1 of the 2 that had none.", "In 14 random cases with no spin in the narrower cells, VASP's r²SCAN+rVV10 gave the saddles' heights over their two ends within 0.008 eV of this program's on average (1.0% of their mean size), and 0.04 eV at worst."], "search": "The learned potential PET-MAD relaxed 72 starts, and then 48 changes to the lowest. One more had DFT's state on the clean face, held while the spectators settled. Another learned potential relaxed the lowest again. DFT relaxed 6 of the proposed structures.", "reaction": "HCOOH(g) → HCOOH*", "its_energy_eV": {"covered": {"rev-vdW-DF2": -0.24, "r²SCAN+rVV10": -0.29, "optB88-vdW": -0.32, "RPBE": 0.09, "range": "0.41 eV, 174% of their mean size (0.08 eV without RPBE)", "signs": "differ, but only by RPBE's"}, "clean": {"rev-vdW-DF2": -1.69, "r²SCAN+rVV10": -1.93, "optB88-vdW": -1.72, "RPBE": -0.67}}, "rise_from_the_clean_face_eV": {"rev-vdW-DF2": 1.45, "r²SCAN+rVV10": 1.65, "optB88-vdW": 1.41, "RPBE": 0.76, "range": "0.89 eV, 68% of their mean size (0.24 eV without RPBE)", "signs": "agree"}, "in_rev-vdW-DF2": {"bonded": "it lies clear of the slab", "bonded_on_the_clean_face": "O to 2 Mo; C to 1 Mo; O to 1 Mo", "bonds_to_the_slab_Å": "none, and the nearest contact is 4.14 Å", "own_bonds_Å": {"O1–C2": 1.21, "C2–H3": 1.11, "C2–O4": 1.35, "O4–H5": 0.99}, "bader_charge_e": -0.02, "bader_charges_e": {"O1": -1.15, "C2": 1.57, "H3": 0.07, "O4": -1.08, "H5": 0.57}, "work_function_eV": {"the_layer_alone": 4.63, "with_it": 4.48}, "wavenumbers_cm-1": "30 36 55 61 82 105 617 701 1004 1097 1269 1357 1735 2940 3474", "to_the_nearest_spectators_Å": ["H5–Cl(l) 2.45", "H5–Cl(l) 3.09", "O1–Cl(l) 3.26"], "structure_Å": "O1 0.00 0.00 3.80; C2 0.74 -0.12 4.74; H3 0.62 0.39 5.71; O4 1.85 -0.88 4.78; H5 1.94 -1.32 3.90; Cl(l) 1.98 -2.49 1.75; Cl(l) 2.69 0.73 1.72; Cl(l) -1.49 -1.99 1.69"}, "notes": ["HCOOH* is bound differently on the clean face (O to 2 Mo; C to 1 Mo; O to 1 Mo), so the two faces' values are of unlike states."], "run_times": ["a search for a fragment's layers with the learned potential PET-MAD (80 atoms): 1,005 s on 16 vCPUs (AMD EPYC).", "anneals by molecular dynamics, and relaxations with a learned potential, and not DFT (74 atoms): 76 s on one shared H100.", "relaxations with a learned potential, and not DFT, 2 runs (74 to 79 atoms): 2 to 3 s each on one shared H100.", "rev-vdW-DF2 relaxation of a slab in our DFT code, 10 runs (74 to 79 atoms): 46 to 353 s each on 16 vCPUs (AMD EPYC, Intel Xeon).", "rev-vdW-DF2 single point on a slab in our DFT code, with a search for lower electronic states, 4 runs (74 to 79 atoms): 24 to 1,463 s each on 16 vCPUs (AMD EPYC, Intel Xeon).", "a search for a fragment's poses with the learned potential PET-MAD (69 atoms): 295 s on 16 vCPUs (AMD EPYC).", "a search for a fragment's poses among spectators with the learned potential PET-MAD (79 atoms): 585 s on 16 vCPUs (Intel Xeon).", "a search for spectators' places around a held fragment with the learned potential PET-MAD (79 atoms): 113 s on 16 vCPUs (Intel Xeon).", "r²SCAN+rVV10 single point on a slab in our DFT code, with a search for lower electronic states, 2 runs (74 to 79 atoms): 152 to 270 s each on 16 vCPUs (AMD EPYC).", "optB88-vdW single point on a slab in our DFT code, with a search for lower electronic states, 2 runs (74 to 79 atoms): 42 to 69 s each on 16 vCPUs (AMD EPYC).", "RPBE single point on a slab in our DFT code, with a search for lower electronic states, 2 runs (74 to 79 atoms): 41 to 92 s each on 16 vCPUs (AMD EPYC, Intel Xeon).", "rev-vdW-DF2 force constants of an adsorbate by finite differences in our DFT code (79 atoms): 1,196 s on 16 vCPUs (Intel Xeon)."]}